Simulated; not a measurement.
{"material": "amorphous Ga₀.₆Er₀.₄O₁.₀₉N₀.₂₇ on 4H-SiC", "family": "amorphous insulators on GaN and silicon carbide", "design": {"channel": "4H-SiC", "host": "Ga", "guest": "Er", "share": 0.4, "nitrogen": 0.2}, "what": "one periodic stack of amorphous Ga₀.₆Er₀.₄O₁.₀₉N₀.₂₇ and 4H-SiC(0001), with two interfaces", "formula": "Er18Ga27C120H24N15O57Si120", "method": "Quenched from the melt with the learned potential PET-MAD, and partly relaxed in r²SCAN (our DFT code) with the channel's inner planes held. The barriers use this stack's line-up, HSE06 edges for the channel, and dielectric-dependent PBE0 edges for the vibrating glass. The channel is two mirrored halves, whose backs are capped with hydrogen and face each other across a gap.", "check_against_measurements": {"summary": "Barriers for holes were compared with 18 photoemission values from three groups, mostly of simple oxides on GaN. A change of insulator within one group's values was 0.63 eV off, against 1.03 eV for predicting no change, but among the metal oxides alone it was hardly better than predicting no change. Barriers for electrons failed the same check (1.6 eV off, no better than no change), and oxynitrides, the interface's own dipole and the other properties are unchecked.", "properties": {"barrier for holes": {"bar": "missed, with an error in a change of 0.63 eV, where 0.5 was allowed and predicting no change gives 1.03", "least_change_taken_as_resolved": "0.65 eV"}}, "failed": {"barrier for electrons": "an error in a change of 1.63 eV, against a bar of 0.50 and 1.60 for predicting no change"}}, "known_limit": "Against 12 measured cases on GaN and SiC, ten of this method's conduction edges were within about 0.8 eV, as often high as low. MgO's was about 3 eV too low, and that of an oxide of Al and Ti 1.5 eV too high. So a change in the barrier for electrons between insulators was no better than predicting none. Where our DFT code holds a lanthanide's 4f shell in the core, it uses pslibrary's PAW files with an added f projector. That projector was set by agreement with VASP, so a repeat in VASP isn't wholly independent.", "caveats": ["The learned potential treated Er as Y. DFT has Er with its 4f shell in the core, so the edges leave out any 4f levels.", "By our own rule, a cell is partly crystallised if its cations' strongest Bragg peak is over half a perfect crystal's. Glassy ones have 0.15 to 0.4 of it, and some lie between.", "The hybrid's gaps of these glasses can miss those of real films by about 2 eV either way. Silica's is 9.9 eV against a measured 8.9 (Afanas'ev and Stesmans, 2000), and MgO's barriers on GaN are 2.3 eV for holes and 0.1 for electrons, against a measured 1.2 and 2.8 (Supardan and colleagues, 2019)."], "quench_ps": 13.8, "partly_crystallised": false, "strongest_bragg_peak_of_the_cations": 0.183, "barriers_ev": {"electrons": -1.108, "holes": 2.239}, "r2scan_gap_at_one_k_point_ev": 0.975, "largest_force_left_ev_angstrom": 0.062, "structure_from_learned_potential": {"lattice_angstrom": [[9.228, 5.328, 0.0], [-9.228, 5.328, 0.0], [0.0, 0.0, 46.017]], "sites_fractional": [["Si", 0.9938, 0.4988, 0.5957], ["Si", 0.1644, 0.8293, 0.5971], ["Si", 0.0041, 0.0012, 0.5968], ["Si", 0.1658, 0.3341, 0.598], ["Si", 0.3371, 0.6685, 0.5971], ["Si", 0.333, 0.166, 0.5962], ["Si", 0.501, 0.5034, 0.5966], ["Si", 0.6725, 0.8419, 0.5967], ["Si", 0.4972, 0.0002, 0.5946], ["Si", 0.6631, 0.3286, 0.5944], ["Si", 0.8316, 0.667, 0.597], ["Si", 0.8377, 0.1689, 0.5949], ["C", 0.1671, 0.6642, 0.5831], ["C", 0.3308, 0.9987, 0.5821], ["C", 0.1682, 0.1698, 0.5827], ["C", 0.333, 0.5004, 0.5832], ["C", 0.5007, 0.8344, 0.5823], ["C", 0.4986, 0.335, 0.5823], ["C", 0.6665, 0.6703, 0.583], ["C", 0.8377, 0.0025, 0.5818], ["C", 0.667, 0.1642, 0.5813], ["C", 0.8298, 0.4994, 0.5816], ["C", 0.9999, 0.8322, 0.5828], ["C", 0.002, 0.3358, 0.5824], ["Si", 0.1669, 0.6663, 0.5415], ["Si", 0.3323, 0.9995, 0.541], ["Si", 0.1669, 0.1675, 0.5415], ["Si", 0.333, 0.4998, 0.5416], ["Si", 0.4999, 0.8331, 0.5412], ["Si", 0.4994, 0.3341, 0.5411], ["Si", 0.6666, 0.6674, 0.5415], ["Si", 0.8341, 0.0001, 0.5411], ["Si", 0.6668, 0.1659, 0.5406], ["Si", 0.8328, 0.5002, 0.5409], ["Si", 0.9999, 0.833, 0.5416], ["Si", 0.0007, 0.3337, 0.5412], ["C", 0.1667, 0.5, 0.5272], ["C", 0.3333, 0.8333, 0.5272], ["C", 0.1667, 1.0, 0.5272], ["C", 0.3333, 0.3333, 0.5272], ["C", 0.5, 0.6667, 0.5272], ["C", 0.5, 0.1667, 0.5272], ["C", 0.6667, 0.5, 0.5272], ["C", 0.8333, 0.8333, 0.5272], ["C", 0.6667, 1.0, 0.5272], ["C", 0.8333, 0.3333, 0.5272], ["C", 0.0, 0.6667, 0.5272], ["C", 0.0, 0.1667, 0.5272], ["Si", 0.1667, 0.5, 0.4861], ["Si", 0.3333, 0.8333, 0.4861], ["Si", 0.1667, 1.0, 0.4861], ["Si", 0.3333, 0.3333, 0.4861], ["Si", 0.5, 0.6667, 0.4861], ["Si", 0.5, 0.1667, 0.4861], ["Si", 0.6667, 0.5, 0.4861], ["Si", 0.8333, 0.8333, 0.4861], ["Si", 0.6667, 1.0, 0.4861], ["Si", 0.8333, 0.3333, 0.4861], ["Si", 0.0, 0.6667, 0.4861], ["Si", 0.0, 0.1667, 0.4861], ["C", 0.1667, 0.6667, 0.4724], ["C", 0.3333, 0.0, 0.4724], ["C", 0.1667, 0.1667, 0.4724], ["C", 0.3333, 0.5, 0.4724], ["C", 0.5, 0.8333, 0.4724], ["C", 0.5, 0.3333, 0.4724], ["C", 0.6667, 0.6667, 0.4724], ["C", 0.8333, 0.0, 0.4724], ["C", 0.6667, 0.1667, 0.4724], ["C", 0.8333, 0.5, 0.4724], ["C", 0.0, 0.8333, 0.4724], ["C", 0.0, 0.3333, 0.4724], ["Si", 0.1667, 0.6667, 0.4314], ["Si", 0.3333, 0.0, 0.4314], ["Si", 0.1667, 0.1667, 0.4314], ["Si", 0.3333, 0.5, 0.4314], ["Si", 0.5, 0.8333, 0.4314], ["Si", 0.5, 0.3333, 0.4314], ["Si", 0.6667, 0.6667, 0.4314], ["Si", 0.8333, 0.0, 0.4314], ["Si", 0.6667, 0.1667, 0.4314], ["Si", 0.8333, 0.5, 0.4314], ["Si", 0.0, 0.8333, 0.4314], ["Si", 0.0, 0.3333, 0.4314], ["C", 1.0, 0.5, 0.4178], ["C", 0.1667, 0.8333, 0.4178], ["C", 0.0, 0.0, 0.4178], ["C", 0.1667, 0.3333, 0.4178], ["C", 0.3333, 0.6667, 0.4178], ["C", 0.3333, 0.1667, 0.4178], ["C", 0.5, 0.5, 0.4178], ["C", 0.6667, 0.8333, 0.4178], ["C", 0.5, 1.0, 0.4178], ["C", 0.6667, 0.3333, 0.4178], ["C", 0.8333, 0.6667, 0.4178], ["C", 0.8333, 0.1667, 0.4178], ["Si", 1.0, 0.5, 0.3767], ["Si", 0.1667, 0.8333, 0.3767], ["Si", 0.0, 0.0, 0.3767], ["Si", 0.1667, 0.3333, 0.3767], ["Si", 0.3333, 0.6667, 0.3767], ["Si", 0.3333, 0.1667, 0.3767], ["Si", 0.5, 0.5, 0.3767], ["Si", 0.6667, 0.8333, 0.3767], ["Si", 0.5, 1.0, 0.3767], ["Si", 0.6667, 0.3333, 0.3767], ["Si", 0.8333, 0.6667, 0.3767], ["Si", 0.8333, 0.1667, 0.3767], ["C", 0.1667, 0.6667, 0.363], ["C", 0.3333, 0.0, 0.363], ["C", 0.1667, 0.1667, 0.363], ["C", 0.3333, 0.5, 0.363], ["C", 0.5, 0.8333, 0.363], ["C", 0.5, 0.3333, 0.363], ["C", 0.6667, 0.6667, 0.363], ["C", 0.8333, 0.0, 0.363], ["C", 0.6667, 0.1667, 0.363], ["C", 0.8333, 0.5, 0.363], ["C", 0.0, 0.8333, 0.363], ["C", 0.0, 0.3333, 0.363], ["H", 0.1667, 0.6667, 0.3397], ["H", 0.3333, 0.0, 0.3397], ["H", 0.1667, 0.1667, 0.3397], ["H", 0.3333, 0.5, 0.3397], ["H", 0.5, 0.8333, 0.3397], ["H", 0.5, 0.3333, 0.3397], ["H", 0.6667, 0.6667, 0.3397], ["H", 0.8333, 0.0, 0.3397], ["H", 0.6667, 0.1667, 0.3397], ["H", 0.8333, 0.5, 0.3397], ["H", 0.0, 0.8333, 0.3397], ["H", 0.0, 0.3333, 0.3397], ["Si", 0.0002, 0.5053, 0.0018], ["Si", 0.1628, 0.8349, 0.9992], ["Si", 0.9958, 0.9991, 0.9988], ["Si", 0.1656, 0.3344, 0.0019], ["Si", 0.3293, 0.67, 0.9979], ["Si", 0.3293, 0.1698, 0.9999], ["Si", 0.4973, 0.5036, 0.0003], ["Si", 0.6663, 0.8342, 0.0005], ["Si", 0.5005, 0.0029, 0.0004], ["Si", 0.6626, 0.3315, 0.9973], ["Si", 0.8293, 0.6661, 0.0001], ["Si", 0.8329, 0.171, 0.999], ["C", 0.1669, 0.6711, 0.014], ["C", 0.3317, 0.0027, 0.0128], ["C", 0.1625, 0.1657, 0.0137], ["C", 0.3309, 0.5041, 0.0132], ["C", 0.498, 0.8335, 0.0128], ["C", 0.4974, 0.3347, 0.0131], ["C", 0.6655, 0.6684, 0.0143], ["C", 0.8315, 0.0027, 0.0131], ["C", 0.6667, 0.1694, 0.0131], ["C", 0.8295, 0.4997, 0.0129], ["C", 0.9958, 0.8332, 0.0132], ["C", 0.9991, 0.3359, 0.0141], ["Si", 0.1672, 0.6677, 0.0547], ["Si", 0.3331, 0.0006, 0.0543], ["Si", 0.1659, 0.166, 0.0548], ["Si", 0.333, 0.5012, 0.0545], ["Si", 0.4995, 0.833, 0.0543], ["Si", 0.4998, 0.3333, 0.0542], ["Si", 0.6668, 0.6671, 0.0549], ["Si", 0.8331, 0.0006, 0.0543], ["Si", 0.6669, 0.1675, 0.0543], ["Si", 0.8321, 0.4998, 0.0544], ["Si", 0.999, 0.8331, 0.0544], ["Si", 0.9995, 0.3335, 0.055], ["C", 0.1667, 0.5, 0.0683], ["C", 0.3333, 0.8333, 0.0683], ["C", 0.1667, 1.0, 0.0683], ["C", 0.3333, 0.3333, 0.0683], ["C", 0.5, 0.6667, 0.0683], ["C", 0.5, 0.1667, 0.0683], ["C", 0.6667, 0.5, 0.0683], ["C", 0.8333, 0.8333, 0.0683], ["C", 0.6667, 1.0, 0.0683], ["C", 0.8333, 0.3333, 0.0683], ["C", 0.0, 0.6667, 0.0683], ["C", 0.0, 0.1667, 0.0683], ["Si", 0.1667, 0.5, 0.1094], ["Si", 0.3333, 0.8333, 0.1094], ["Si", 0.1667, 1.0, 0.1094], ["Si", 0.3333, 0.3333, 0.1094], ["Si", 0.5, 0.6667, 0.1094], ["Si", 0.5, 0.1667, 0.1094], ["Si", 0.6667, 0.5, 0.1094], ["Si", 0.8333, 0.8333, 0.1094], ["Si", 0.6667, 1.0, 0.1094], ["Si", 0.8333, 0.3333, 0.1094], ["Si", 0.0, 0.6667, 0.1094], ["Si", 0.0, 0.1667, 0.1094], ["C", 0.1667, 0.6667, 0.1231], ["C", 0.3333, 0.0, 0.1231], ["C", 0.1667, 0.1667, 0.1231], ["C", 0.3333, 0.5, 0.1231], ["C", 0.5, 0.8333, 0.1231], ["C", 0.5, 0.3333, 0.1231], ["C", 0.6667, 0.6667, 0.1231], ["C", 0.8333, 0.0, 0.1231], ["C", 0.6667, 0.1667, 0.1231], ["C", 0.8333, 0.5, 0.1231], ["C", 0.0, 0.8333, 0.1231], ["C", 0.0, 0.3333, 0.1231], ["Si", 0.1667, 0.6667, 0.1642], ["Si", 0.3333, 0.0, 0.1642], ["Si", 0.1667, 0.1667, 0.1642], ["Si", 0.3333, 0.5, 0.1642], ["Si", 0.5, 0.8333, 0.1642], ["Si", 0.5, 0.3333, 0.1642], ["Si", 0.6667, 0.6667, 0.1642], ["Si", 0.8333, 0.0, 0.1642], ["Si", 0.6667, 0.1667, 0.1642], ["Si", 0.8333, 0.5, 0.1642], ["Si", 0.0, 0.8333, 0.1642], ["Si", 0.0, 0.3333, 0.1642], ["C", 1.0, 0.5, 0.1777], ["C", 0.1667, 0.8333, 0.1777], ["C", 0.0, 0.0, 0.1777], ["C", 0.1667, 0.3333, 0.1777], ["C", 0.3333, 0.6667, 0.1777], ["C", 0.3333, 0.1667, 0.1777], ["C", 0.5, 0.5, 0.1777], ["C", 0.6667, 0.8333, 0.1777], ["C", 0.5, 1.0, 0.1777], ["C", 0.6667, 0.3333, 0.1777], ["C", 0.8333, 0.6667, 0.1777], ["C", 0.8333, 0.1667, 0.1777], ["Si", 1.0, 0.5, 0.2189], ["Si", 0.1667, 0.8333, 0.2189], ["Si", 0.0, 0.0, 0.2189], ["Si", 0.1667, 0.3333, 0.2189], ["Si", 0.3333, 0.6667, 0.2189], ["Si", 0.3333, 0.1667, 0.2189], ["Si", 0.5, 0.5, 0.2189], ["Si", 0.6667, 0.8333, 0.2189], ["Si", 0.5, 1.0, 0.2189], ["Si", 0.6667, 0.3333, 0.2189], ["Si", 0.8333, 0.6667, 0.2189], ["Si", 0.8333, 0.1667, 0.2189], ["C", 0.1667, 0.6667, 0.2326], ["C", 0.3333, 0.0, 0.2326], ["C", 0.1667, 0.1667, 0.2326], ["C", 0.3333, 0.5, 0.2326], ["C", 0.5, 0.8333, 0.2326], ["C", 0.5, 0.3333, 0.2326], ["C", 0.6667, 0.6667, 0.2326], ["C", 0.8333, 0.0, 0.2326], ["C", 0.6667, 0.1667, 0.2326], ["C", 0.8333, 0.5, 0.2326], ["C", 0.0, 0.8333, 0.2326], ["C", 0.0, 0.3333, 0.2326], ["H", 0.1667, 0.6667, 0.2558], ["H", 0.3333, 0.0, 0.2558], ["H", 0.1667, 0.1667, 0.2558], ["H", 0.3333, 0.5, 0.2558], ["H", 0.5, 0.8333, 0.2558], ["H", 0.5, 0.3333, 0.2558], ["H", 0.6667, 0.6667, 0.2558], ["H", 0.8333, 0.0, 0.2558], ["H", 0.6667, 0.1667, 0.2558], ["H", 0.8333, 0.5, 0.2558], ["H", 0.0, 0.8333, 0.2558], ["H", 0.0, 0.3333, 0.2558], ["O", 0.2013, 0.5527, 0.8498], ["Ga", 0.4265, 0.5898, 0.7167], ["Ga", 0.5609, 0.6209, 0.8949], ["Ga", 0.2581, 0.7609, 0.7272], ["Ga", 0.712, 0.8567, 0.8151], ["O", 0.4969, 0.0049, 0.631], ["O", 0.8051, 0.6868, 0.7408], ["O", 0.7662, 0.7395, 0.7962], ["Ga", 0.8341, 0.8357, 0.9448], ["O", 0.3035, 0.6213, 0.7396], ["O", 0.1648, 0.3399, 0.6343], ["Er", 0.9435, 0.0781, 0.667], ["O", 0.7261, 0.5171, 0.8558], ["O", 0.2909, 0.8447, 0.8462], ["Ga", 0.7339, 0.0568, 0.7634], ["Er", 0.3182, 0.9744, 0.6616], ["Er", 0.1052, 0.3797, 0.7321], ["N", 0.5646, 0.0782, 0.772], ["O", 0.8484, 0.1923, 0.9633], ["Ga", 0.7731, 0.4835, 0.8194], ["O", 0.492, 0.4935, 0.7439], ["O", 0.3507, 0.9039, 0.9156], ["O", 0.1093, 0.0608, 0.7756], ["O", 0.7662, 0.7541, 0.9085], ["N", 0.707, 0.3537, 0.732], ["Er", 0.0203, 0.8278, 0.7879], ["O", 0.4188, 0.488, 0.8622], ["O", 0.3267, 0.6811, 0.9619], ["O", 0.162, 0.2268, 0.9084], ["O", 0.0872, 0.205, 0.704], ["N", 0.7247, 0.0774, 0.6861], ["Ga", 0.5359, 0.3536, 0.7217], ["O", 0.6795, 0.8912, 0.7409], ["Er", 0.1427, 0.3411, 0.8727], ["O", 0.5567, 0.4629, 0.91], ["N", 0.8107, 0.3293, 0.8043], ["O", 0.7644, 0.8694, 0.8538], ["O", 0.6519, 0.3085, 0.6293], ["Ga", 0.1459, 0.1586, 0.9442], ["Ga", 0.0334, 0.1582, 0.7959], ["Er", 0.5155, 0.8496, 0.9347], ["O", 0.2949, 0.0944, 0.8759], ["Ga", 0.4044, 0.0226, 0.745], ["Er", 0.5045, 0.3294, 0.8681], ["Er", 0.4602, 0.1373, 0.9351], ["N", 0.8262, 0.0549, 0.8004], ["N", 0.4895, 0.7465, 0.8875], ["O", 0.7057, 0.0249, 0.9089], ["Ga", 0.581, 0.9132, 0.7063], ["O", 0.8407, 0.1681, 0.6307], ["N", 0.65, 0.3264, 0.96], ["Ga", 0.7557, 0.7992, 0.7158], ["Ga", 0.9952, 0.4827, 0.7925], ["O", 0.3506, 0.6684, 0.6339], ["O", 0.0235, 0.5216, 0.7547], ["Er", 0.7718, 0.4717, 0.6565], ["N", 0.9899, 0.6252, 0.8163], ["N", 0.0696, 0.7308, 0.8863], ["O", 0.4979, 0.5117, 0.6333], ["O", 0.1704, 0.8198, 0.6321], ["Er", 0.9319, 0.5859, 0.7221], ["Ga", 0.5387, 0.689, 0.6513], ["Er", 0.1416, 0.6824, 0.9323], ["Ga", 0.2038, 0.0774, 0.8401], ["N", 0.9927, 0.9958, 0.9612], ["N", 0.6149, 0.423, 0.7916], ["O", 0.5082, 0.0071, 0.9648], ["O", 0.1588, 0.3257, 0.9655], ["O", 0.1507, 0.2155, 0.831], ["N", 0.6755, 0.861, 0.6343], ["Ga", 0.6375, 0.4843, 0.9472], ["Ga", 0.6655, 0.0285, 0.6469], ["O", 0.8202, 0.6548, 0.6321], ["O", 0.3786, 0.1519, 0.8189], ["O", 0.9765, 0.4941, 0.6313], ["O", 0.029, 0.4162, 0.9126], ["O", 0.3126, 0.1713, 0.9635], ["Ga", 0.6613, 0.5895, 0.7692], ["Ga", 0.8049, 0.182, 0.828], ["O", 0.5908, 0.2342, 0.8962], ["O", 0.922, 0.4157, 0.6911], ["O", 0.5017, 0.515, 0.9653], ["O", 0.8686, 0.2127, 0.7419], ["Er", 0.1344, 0.0471, 0.7239], ["N", 0.4175, 0.9312, 0.7098], ["Ga", 0.0134, 0.3501, 0.9496], ["O", 0.1533, 0.8268, 0.9643], ["Er", 0.3302, 0.3141, 0.6638], ["O", 0.9142, 0.2572, 0.8608], ["O", 0.275, 0.1113, 0.6881], ["O", 0.9307, 0.9059, 0.6995], ["Er", 0.3504, 0.2883, 0.7845], ["O", 0.1547, 0.3322, 0.7765], ["Er", 0.7952, 0.2495, 0.9002], ["Ga", 0.4025, 0.6555, 0.8505], ["O", 0.2812, 0.4743, 0.6905], ["O", 0.0122, 0.509, 0.966], ["O", 0.0149, 0.0095, 0.6316], ["Er", 0.1495, 0.5411, 0.6611], ["O", 0.3856, 0.1979, 0.744], ["N", 0.2004, 0.8674, 0.7536], ["O", 0.0435, 0.9042, 0.8333], ["O", 0.8134, 0.6621, 0.9632], ["Er", 0.8821, 0.7507, 0.8669], ["Ga", 0.1125, 0.6653, 0.8498], ["Ga", 0.6523, 0.9277, 0.8741], ["O", 0.6729, 0.8326, 0.9643], ["Er", 0.4557, 0.9769, 0.816], ["O", 0.6303, 0.0571, 0.848], ["Ga", 0.6708, 0.2892, 0.7717], ["Ga", 0.7767, 0.2441, 0.7094], ["N", 0.5764, 0.7306, 0.6934], ["Ga", 0.2547, 0.9053, 0.8825], ["O", 0.3367, 0.1613, 0.6316], ["O", 0.5546, 0.4127, 0.6846], ["O", 0.5091, 0.7819, 0.8197], ["O", 0.1324, 0.6889, 0.6949]]}, "structure_after_r2scan": {"lattice_angstrom": [[9.228, 5.328, 0.0], [-9.228, 5.328, 0.0], [0.0, 0.0, 46.017]], "sites_fractional": [["Si", 0.9954, 0.4976, 0.5957], ["Si", 0.1648, 0.8288, 0.5969], ["Si", 0.0035, 0.9992, 0.5967], ["Si", 0.1668, 0.332, 0.5976], ["Si", 0.3358, 0.6656, 0.5972], ["Si", 0.3335, 0.1637, 0.5955], ["Si", 0.5003, 0.4998, 0.5961], ["Si", 0.6717, 0.838, 0.5964], ["Si", 0.4983, 0.9989, 0.5941], ["Si", 0.664, 0.3273, 0.5941], ["Si", 0.8311, 0.6639, 0.5969], ["Si", 0.8376, 0.1665, 0.5951], ["C", 0.1672, 0.6634, 0.5833], ["C", 0.3315, 0.9971, 0.5819], ["C", 0.1683, 0.1674, 0.5826], ["C", 0.3332, 0.4987, 0.583], ["C", 0.5002, 0.8321, 0.5825], ["C", 0.4991, 0.3328, 0.5822], ["C", 0.6663, 0.6674, 0.5829], ["C", 0.8372, 0.0004, 0.5819], ["C", 0.6678, 0.1629, 0.5813], ["C", 0.831, 0.4978, 0.5817], ["C", 0.9993, 0.8303, 0.583], ["C", 0.002, 0.3338, 0.5827], ["Si", 0.167, 0.666, 0.5415], ["Si", 0.3325, 0.9992, 0.5409], ["Si", 0.1669, 0.1671, 0.5414], ["Si", 0.3329, 0.4995, 0.5414], ["Si", 0.4997, 0.8326, 0.5411], ["Si", 0.4995, 0.3337, 0.5409], ["Si", 0.6666, 0.667, 0.5414], ["Si", 0.834, 0.9997, 0.541], ["Si", 0.6671, 0.1658, 0.5405], ["Si", 0.8331, 0.5, 0.5409], ["Si", 0.9997, 0.8326, 0.5416], ["Si", 0.0007, 0.3333, 0.5412], ["C", 0.1667, 0.5, 0.5272], ["C", 0.3333, 0.8333, 0.5272], ["C", 0.1667, 1.0, 0.5272], ["C", 0.3333, 0.3333, 0.5272], ["C", 0.5, 0.6667, 0.5272], ["C", 0.5, 0.1667, 0.5272], ["C", 0.6667, 0.5, 0.5272], ["C", 0.8333, 0.8333, 0.5272], ["C", 0.6667, 1.0, 0.5272], ["C", 0.8333, 0.3333, 0.5272], ["C", 0.0, 0.6667, 0.5272], ["C", 0.0, 0.1667, 0.5272], ["Si", 0.1667, 0.5, 0.4861], ["Si", 0.3333, 0.8333, 0.4861], ["Si", 0.1667, 1.0, 0.4861], ["Si", 0.3333, 0.3333, 0.4861], ["Si", 0.5, 0.6667, 0.4861], ["Si", 0.5, 0.1667, 0.4861], ["Si", 0.6667, 0.5, 0.4861], ["Si", 0.8333, 0.8333, 0.4861], ["Si", 0.6667, 1.0, 0.4861], ["Si", 0.8333, 0.3333, 0.4861], ["Si", 0.0, 0.6667, 0.4861], ["Si", 0.0, 0.1667, 0.4861], ["C", 0.1667, 0.6667, 0.4724], ["C", 0.3333, 0.0, 0.4724], ["C", 0.1667, 0.1667, 0.4724], ["C", 0.3333, 0.5, 0.4724], ["C", 0.5, 0.8333, 0.4724], ["C", 0.5, 0.3333, 0.4724], ["C", 0.6667, 0.6667, 0.4724], ["C", 0.8333, 0.0, 0.4724], ["C", 0.6667, 0.1667, 0.4724], ["C", 0.8333, 0.5, 0.4724], ["C", 0.0, 0.8333, 0.4724], ["C", 0.0, 0.3333, 0.4724], ["Si", 0.1667, 0.6667, 0.4314], ["Si", 0.3333, 0.0, 0.4314], ["Si", 0.1667, 0.1667, 0.4314], ["Si", 0.3333, 0.5, 0.4314], ["Si", 0.5, 0.8333, 0.4314], ["Si", 0.5, 0.3333, 0.4314], ["Si", 0.6667, 0.6667, 0.4314], ["Si", 0.8333, 0.0, 0.4314], ["Si", 0.6667, 0.1667, 0.4314], ["Si", 0.8333, 0.5, 0.4314], ["Si", 0.0, 0.8333, 0.4314], ["Si", 0.0, 0.3333, 0.4314], ["C", 1.0, 0.5, 0.4178], ["C", 0.1667, 0.8333, 0.4178], ["C", 0.0, 0.0, 0.4178], ["C", 0.1667, 0.3333, 0.4178], ["C", 0.3333, 0.6667, 0.4178], ["C", 0.3333, 0.1667, 0.4178], ["C", 0.5, 0.5, 0.4178], ["C", 0.6667, 0.8333, 0.4178], ["C", 0.5, 1.0, 0.4178], ["C", 0.6667, 0.3333, 0.4178], ["C", 0.8333, 0.6667, 0.4178], ["C", 0.8333, 0.1667, 0.4178], ["Si", 1.0, 0.5, 0.3767], ["Si", 0.1667, 0.8333, 0.3767], ["Si", 0.0, 0.0, 0.3767], ["Si", 0.1667, 0.3333, 0.3767], ["Si", 0.3333, 0.6667, 0.3767], ["Si", 0.3333, 0.1667, 0.3767], ["Si", 0.5, 0.5, 0.3767], ["Si", 0.6667, 0.8333, 0.3767], ["Si", 0.5, 1.0, 0.3767], ["Si", 0.6667, 0.3333, 0.3767], ["Si", 0.8333, 0.6667, 0.3767], ["Si", 0.8333, 0.1667, 0.3767], ["C", 0.1667, 0.6667, 0.363], ["C", 0.3333, 0.0, 0.363], ["C", 0.1667, 0.1667, 0.363], ["C", 0.3333, 0.5, 0.363], ["C", 0.5, 0.8333, 0.363], ["C", 0.5, 0.3333, 0.363], ["C", 0.6667, 0.6667, 0.363], ["C", 0.8333, 0.0, 0.363], ["C", 0.6667, 0.1667, 0.363], ["C", 0.8333, 0.5, 0.363], ["C", 0.0, 0.8333, 0.363], ["C", 0.0, 0.3333, 0.363], ["H", 0.1667, 0.6667, 0.3397], ["H", 0.3333, 0.0, 0.3397], ["H", 0.1667, 0.1667, 0.3397], ["H", 0.3333, 0.5, 0.3397], ["H", 0.5, 0.8333, 0.3397], ["H", 0.5, 0.3333, 0.3397], ["H", 0.6667, 0.6667, 0.3397], ["H", 0.8333, 0.0, 0.3397], ["H", 0.6667, 0.1667, 0.3397], ["H", 0.8333, 0.5, 0.3397], ["H", 0.0, 0.8333, 0.3397], ["H", 0.0, 0.3333, 0.3397], ["Si", 0.0015, 0.5037, 0.0008], ["Si", 0.1637, 0.8342, 0.9992], ["Si", 0.9971, 0.9987, 0.9982], ["Si", 0.1663, 0.333, 0.001], ["Si", 0.3312, 0.6694, 0.9978], ["Si", 0.3313, 0.1688, 0.9997], ["Si", 0.498, 0.5024, 0.0001], ["Si", 0.6678, 0.8329, 0.0002], ["Si", 0.5025, 0.0015, 0.0003], ["Si", 0.6634, 0.3302, 0.9982], ["Si", 0.8307, 0.6652, 0.0002], ["Si", 0.8326, 0.1687, 0.9991], ["C", 0.1674, 0.6697, 0.0134], ["C", 0.3333, 0.0015, 0.0125], ["C", 0.1641, 0.1652, 0.0132], ["C", 0.3312, 0.5025, 0.0126], ["C", 0.4996, 0.8323, 0.0126], ["C", 0.4981, 0.3342, 0.0133], ["C", 0.6663, 0.6671, 0.0141], ["C", 0.8327, 0.0015, 0.0128], ["C", 0.6671, 0.1675, 0.0134], ["C", 0.8318, 0.4991, 0.0127], ["C", 0.9971, 0.8331, 0.013], ["C", 0.0001, 0.3349, 0.0136], ["Si", 0.1672, 0.6673, 0.0545], ["Si", 0.3334, 0.0004, 0.0542], ["Si", 0.1659, 0.1659, 0.0546], ["Si", 0.3329, 0.5008, 0.0543], ["Si", 0.4998, 0.8327, 0.0543], ["Si", 0.4996, 0.3332, 0.0543], ["Si", 0.6668, 0.6668, 0.0549], ["Si", 0.8332, 0.0002, 0.0543], ["Si", 0.6669, 0.1671, 0.0545], ["Si", 0.8327, 0.4997, 0.0543], ["Si", 0.9991, 0.8331, 0.0544], ["Si", 0.9998, 0.3334, 0.0547], ["C", 0.1667, 0.5, 0.0683], ["C", 0.3333, 0.8333, 0.0683], ["C", 0.1667, 1.0, 0.0683], ["C", 0.3333, 0.3333, 0.0683], ["C", 0.5, 0.6667, 0.0683], ["C", 0.5, 0.1667, 0.0683], ["C", 0.6667, 0.5, 0.0683], ["C", 0.8333, 0.8333, 0.0683], ["C", 0.6667, 1.0, 0.0683], ["C", 0.8333, 0.3333, 0.0683], ["C", 0.0, 0.6667, 0.0683], ["C", 0.0, 0.1667, 0.0683], ["Si", 0.1667, 0.5, 0.1094], ["Si", 0.3333, 0.8333, 0.1094], ["Si", 0.1667, 1.0, 0.1094], ["Si", 0.3333, 0.3333, 0.1094], ["Si", 0.5, 0.6667, 0.1094], ["Si", 0.5, 0.1667, 0.1094], ["Si", 0.6667, 0.5, 0.1094], ["Si", 0.8333, 0.8333, 0.1094], ["Si", 0.6667, 1.0, 0.1094], ["Si", 0.8333, 0.3333, 0.1094], ["Si", 0.0, 0.6667, 0.1094], ["Si", 0.0, 0.1667, 0.1094], ["C", 0.1667, 0.6667, 0.1231], ["C", 0.3333, 0.0, 0.1231], ["C", 0.1667, 0.1667, 0.1231], ["C", 0.3333, 0.5, 0.1231], ["C", 0.5, 0.8333, 0.1231], ["C", 0.5, 0.3333, 0.1231], ["C", 0.6667, 0.6667, 0.1231], ["C", 0.8333, 0.0, 0.1231], ["C", 0.6667, 0.1667, 0.1231], ["C", 0.8333, 0.5, 0.1231], ["C", 0.0, 0.8333, 0.1231], ["C", 0.0, 0.3333, 0.1231], ["Si", 0.1667, 0.6667, 0.1642], ["Si", 0.3333, 0.0, 0.1642], ["Si", 0.1667, 0.1667, 0.1642], ["Si", 0.3333, 0.5, 0.1642], ["Si", 0.5, 0.8333, 0.1642], ["Si", 0.5, 0.3333, 0.1642], ["Si", 0.6667, 0.6667, 0.1642], ["Si", 0.8333, 0.0, 0.1642], ["Si", 0.6667, 0.1667, 0.1642], ["Si", 0.8333, 0.5, 0.1642], ["Si", 0.0, 0.8333, 0.1642], ["Si", 0.0, 0.3333, 0.1642], ["C", 1.0, 0.5, 0.1777], ["C", 0.1667, 0.8333, 0.1777], ["C", 0.0, 0.0, 0.1777], ["C", 0.1667, 0.3333, 0.1777], ["C", 0.3333, 0.6667, 0.1777], ["C", 0.3333, 0.1667, 0.1777], ["C", 0.5, 0.5, 0.1777], ["C", 0.6667, 0.8333, 0.1777], ["C", 0.5, 1.0, 0.1777], ["C", 0.6667, 0.3333, 0.1777], ["C", 0.8333, 0.6667, 0.1777], ["C", 0.8333, 0.1667, 0.1777], ["Si", 1.0, 0.5, 0.2189], ["Si", 0.1667, 0.8333, 0.2189], ["Si", 0.0, 0.0, 0.2189], ["Si", 0.1667, 0.3333, 0.2189], ["Si", 0.3333, 0.6667, 0.2189], ["Si", 0.3333, 0.1667, 0.2189], ["Si", 0.5, 0.5, 0.2189], ["Si", 0.6667, 0.8333, 0.2189], ["Si", 0.5, 1.0, 0.2189], ["Si", 0.6667, 0.3333, 0.2189], ["Si", 0.8333, 0.6667, 0.2189], ["Si", 0.8333, 0.1667, 0.2189], ["C", 0.1667, 0.6667, 0.2326], ["C", 0.3333, 0.0, 0.2326], ["C", 0.1667, 0.1667, 0.2326], ["C", 0.3333, 0.5, 0.2326], ["C", 0.5, 0.8333, 0.2326], ["C", 0.5, 0.3333, 0.2326], ["C", 0.6667, 0.6667, 0.2326], ["C", 0.8333, 0.0, 0.2326], ["C", 0.6667, 0.1667, 0.2326], ["C", 0.8333, 0.5, 0.2326], ["C", 0.0, 0.8333, 0.2326], ["C", 0.0, 0.3333, 0.2326], ["H", 0.1667, 0.6667, 0.2558], ["H", 0.3333, 0.0, 0.2558], ["H", 0.1667, 0.1667, 0.2558], ["H", 0.3333, 0.5, 0.2558], ["H", 0.5, 0.8333, 0.2558], ["H", 0.5, 0.3333, 0.2558], ["H", 0.6667, 0.6667, 0.2558], ["H", 0.8333, 0.0, 0.2558], ["H", 0.6667, 0.1667, 0.2558], ["H", 0.8333, 0.5, 0.2558], ["H", 0.0, 0.8333, 0.2558], ["H", 0.0, 0.3333, 0.2558], ["O", 0.2023, 0.5344, 0.8499], ["Ga", 0.4261, 0.5697, 0.7166], ["Ga", 0.566, 0.614, 0.8958], ["Ga", 0.254, 0.738, 0.7269], ["Ga", 0.7174, 0.8368, 0.8143], ["O", 0.4994, 0.0033, 0.6308], ["O", 0.804, 0.6612, 0.7386], ["O", 0.772, 0.7224, 0.7942], ["Ga", 0.8377, 0.8338, 0.9445], ["O", 0.3038, 0.6008, 0.7395], ["O", 0.1696, 0.3384, 0.6342], ["Er", 0.9366, 0.0582, 0.6676], ["O", 0.7287, 0.5047, 0.856], ["O", 0.2983, 0.8259, 0.8458], ["Ga", 0.7358, 0.037, 0.7626], ["Er", 0.3234, 0.9768, 0.6597], ["Er", 0.1064, 0.3614, 0.7319], ["N", 0.5661, 0.0561, 0.7713], ["O", 0.8437, 0.1853, 0.9634], ["Ga", 0.7724, 0.4668, 0.8195], ["O", 0.4932, 0.4721, 0.7431], ["O", 0.3593, 0.9025, 0.9158], ["O", 0.104, 0.0353, 0.7738], ["O", 0.7749, 0.7482, 0.9079], ["N", 0.7051, 0.3314, 0.7318], ["Er", 0.0257, 0.8114, 0.7874], ["O", 0.4226, 0.4758, 0.8633], ["O", 0.3309, 0.6832, 0.9615], ["O", 0.1824, 0.214, 0.9066], ["O", 0.0786, 0.1843, 0.7043], ["N", 0.7208, 0.0562, 0.6862], ["Ga", 0.5351, 0.3309, 0.7204], ["O", 0.6798, 0.8716, 0.7402], ["Er", 0.1479, 0.3232, 0.8719], ["O", 0.5664, 0.458, 0.9108], ["N", 0.8106, 0.3117, 0.8044], ["O", 0.7687, 0.8509, 0.8532], ["O", 0.6553, 0.3092, 0.6292], ["Ga", 0.1535, 0.1572, 0.9437], ["Ga", 0.0378, 0.1385, 0.7947], ["Er", 0.5208, 0.8485, 0.9349], ["O", 0.3156, 0.0869, 0.8717], ["Ga", 0.4005, 0.9992, 0.7452], ["Er", 0.5124, 0.326, 0.8714], ["Er", 0.473, 0.1388, 0.9365], ["N", 0.8296, 0.036, 0.7993], ["N", 0.4923, 0.736, 0.8878], ["O", 0.7125, 0.0106, 0.9079], ["Ga", 0.5757, 0.8918, 0.7059], ["O", 0.8395, 0.1612, 0.6312], ["N", 0.6503, 0.3227, 0.9611], ["Ga", 0.7547, 0.7792, 0.7152], ["Ga", 0.9938, 0.4662, 0.7926], ["O", 0.3452, 0.66, 0.6343], ["O", 0.0225, 0.499, 0.7548], ["Er", 0.7802, 0.467, 0.6559], ["N", 0.9906, 0.6082, 0.8164], ["N", 0.0791, 0.7237, 0.8862], ["O", 0.4945, 0.5027, 0.633], ["O", 0.1728, 0.825, 0.6321], ["Er", 0.9267, 0.5544, 0.7219], ["Ga", 0.5377, 0.6797, 0.6507], ["Er", 0.1533, 0.6886, 0.9338], ["Ga", 0.2114, 0.0599, 0.8376], ["N", 0.9957, 0.9963, 0.9603], ["N", 0.6155, 0.4033, 0.7911], ["O", 0.5131, 0.0038, 0.9646], ["O", 0.1577, 0.3215, 0.9643], ["O", 0.1629, 0.2024, 0.8292], ["N", 0.6745, 0.8529, 0.6342], ["Ga", 0.6426, 0.4822, 0.9484], ["Ga", 0.6651, 0.0193, 0.6467], ["O", 0.8172, 0.6457, 0.6321], ["O", 0.3658, 0.1076, 0.8121], ["O", 0.9816, 0.493, 0.6316], ["O", 0.0215, 0.3809, 0.9105], ["O", 0.3186, 0.1683, 0.9631], ["Ga", 0.6634, 0.5677, 0.7679], ["Ga", 0.8086, 0.162, 0.8266], ["O", 0.6016, 0.2284, 0.8974], ["O", 0.9163, 0.3915, 0.6902], ["O", 0.5035, 0.5127, 0.9648], ["O", 0.8705, 0.1956, 0.7418], ["Er", 0.132, 0.0316, 0.7224], ["N", 0.4116, 0.9099, 0.709], ["Ga", 0.0063, 0.3407, 0.949], ["O", 0.1546, 0.8275, 0.9641], ["Er", 0.3346, 0.3071, 0.6625], ["O", 0.9233, 0.2323, 0.8587], ["O", 0.2763, 0.106, 0.6876], ["O", 0.9291, 0.8908, 0.6988], ["Er", 0.3514, 0.2642, 0.7827], ["O", 0.1622, 0.308, 0.7741], ["Er", 0.7991, 0.2281, 0.8963], ["Ga", 0.4037, 0.6408, 0.8511], ["O", 0.279, 0.4523, 0.6909], ["O", 0.0162, 0.5066, 0.9645], ["O", 0.015, 0.008, 0.6316], ["Er", 0.1479, 0.5168, 0.6607], ["O", 0.3841, 0.1759, 0.7431], ["N", 0.1981, 0.845, 0.7535], ["O", 0.0457, 0.8869, 0.8327], ["O", 0.8157, 0.6603, 0.9632], ["Er", 0.8881, 0.737, 0.8672], ["Ga", 0.1161, 0.6513, 0.85], ["Ga", 0.6568, 0.9105, 0.8734], ["O", 0.6748, 0.83, 0.9638], ["Er", 0.4611, 0.9584, 0.8156], ["O", 0.6351, 0.0432, 0.8477], ["Ga", 0.6699, 0.2671, 0.7716], ["Ga", 0.7754, 0.2227, 0.7092], ["N", 0.5747, 0.7121, 0.6929], ["Ga", 0.2668, 0.8973, 0.8817], ["O", 0.3388, 0.1577, 0.6311], ["O", 0.5563, 0.3948, 0.6837], ["O", 0.5145, 0.7652, 0.8198], ["O", 0.1241, 0.652, 0.6962]]}, "definitions": "The barrier for holes is the channel's valence edge less the insulator's, and that for electrons is the insulator's conduction edge less the channel's. By our own rule, the glass's valence edge passes over one filled level for every 20 anions, which in oxides usually puts it 0.2 to 0.7 eV under the highest, and with nitrogen can put it further. Its conduction edge passes over up to as many empty levels that are spread over fewer than ten atoms.", "run_times": ["r²SCAN and HSE06 on the channel's crystal in our DFT code (8 atoms): 8 s on 16 vCPUs (Intel Xeon).", "melt, quench and vibrations of the glass with PET-MAD, 6 runs (118 atoms): 2,318 to 2,436 s each on 4 vCPUs (AMD EPYC).", "r²SCAN relaxation of the glass in our DFT code, 6 runs (118 atoms): 229 to 570 s each on 16 vCPUs (AMD EPYC, Intel Xeon).", "levels of the glass in our DFT code, once with HSE06 and twice with dielectric-dependent PBE0, 6 runs (118 atoms): 442 to 750 s each on 16 vCPUs (AMD EPYC, Intel Xeon).", "melt and quench of the insulator on the channel with PET-MAD, 10 runs (285 atoms): 1,213 to 3,569 s each on 16 vCPUs (AMD EPYC).", "r²SCAN relaxation of the stack in our DFT code, 10 runs (381 atoms): 244 to 696 s each on 16 vCPUs (AMD EPYC, Intel Xeon)."]}